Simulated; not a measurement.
{"formula": "Sc2Pd", "space_group": "P-62m", "property": "orbital make-up of the electronic states", "method": {"name": "r²SCAN, with Löwdin's projections of the states", "program": "our DFT code", "known_error": "In our tests on 61 crystals, our DFT code and VASP agreed within 0.05 eV on a centre and 1 point on a share nine times in ten, but another choice of orbitals often changes a share by 10 to 60% of itself, and typically moves a centre by 0.1 eV, or by 0.3 for an early metal's d and 0.7 for a metal's p."}, "notes": ["Our DFT code projects the states on free atoms' orbitals, made orthogonal by Löwdin's method, and our own script averages over energy, so counts and shares are approximate.", "A shell's centre is the mean energy of the middle 80% of its filled states, over all its element's atoms, and its marks are the means around their 10% and 90% points. Its count includes its share of the bonds, so a formally empty shell has one too.", "Energies are from the Fermi level, and states are counted down to −12 eV, or −17 for Sc 3d. A shell may have gaps between its marks, so its centre is a mean and needn't be a level. Weight in a distant band can pull a mark far out, and the centre too.", "Densities of states are of both spins, and are converged to about 5%, except beside narrow peaks and in dips. Those at the Fermi level are averaged over about 0.1 eV, so beside a steep edge they take in its tail.", "The rest of the states lies in shells that aren't named, such as most elements' outer s, or in no orbital, as between the atoms. Most metals' empty p shells aren't projected on, so their neighbours' counts and shares take in part of that weight.", "The d shell of Sc is wide enough to take in part of the neighbours' states, so its weight in the filled states and at the Fermi level can be too high."], "values": {"filled_shells": {"Sc 3d": {"electrons_per_atom": 1.8, "centre_eV": -1.51, "lower_mark_eV": -3.9, "upper_mark_eV": -0.1}, "Pd 4d": {"electrons_per_atom": 9.2, "centre_eV": -3.69, "lower_mark_eV": -4.2, "upper_mark_eV": -3.2}}, "states_at_the_fermi_level_per_eV_per_atom": 1.19, "mean_states_per_eV_per_atom_in_ranges_from_the_fermi_level": {"−1.5 to 0 eV": 0.71, "−0.3 to 0 eV": 1.26, "0 to 0.3 eV": 0.82, "0 to 1.5 eV": 1.27}, "shares_at_the_fermi_level_percent": {"Sc 3d": 73, "Pd 4d": 4, "the rest": 23}, "states_at_the_fermi_level_per_eV_per_atom_of_its_element": {"Sc 3d": 1.3, "Pd 4d": 0.15}}, "structure": {"cell": {"a": 6.874, "c": 4.557}, "sites": [["Sc", "3f", 0.4117, 0, 0], ["Sc", "3g", 0.7399, 0, 0.5], ["Pd", "1a", 0, 0, 0], ["Pd", "2d", "1/3", "2/3", 0.5]], "relaxed_in": "r²SCAN", "starting_structure": "a calculated one from the Open Quantum Materials Database"}, "ground_state": {"method": "r²SCAN", "program": "our DFT code", "energy_above_hull_meV_per_atom": 66, "magnetic_order": "none"}, "notes_on_the_results": {"notes": ["Within 1.5 eV of the Fermi level the density of states, per eV and atom and averaged over about 0.1 eV, is highest (2.77) at +1.10 eV. It stays above half of that from +0.78 to +1.28 eV. Within 1.5 eV of the Fermi level it is lowest (0.27) at −1.00 eV.", "The remaining notes are on the crystal's structure and ground state.", "The crystal lies 66 meV per atom above another structure of this formula, one from the Materials Project in space group Fd-3m."]}, "run_times": {"this_property": ["Our DFT code, r²SCAN single point with density of states (9 atoms, 288 k-points, 1,815-point k-mesh for the density of states): 22 s on 16 vCPUs (Intel Xeon)."]}}